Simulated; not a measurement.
{"formula": "CoPd4Zn5", "space_group": "P4/mmm", "property": "plasma frequency and Fermi velocity", "method": {"name": "r²SCAN", "program": "The DFT code and BoltzTraP2 26.3.1", "known_error": "In our tests on 28 metals, its plasma frequencies missed the measured ones by 13% in the median and were mostly too high, most of all in the magnets Fe and FeSn, at 1.7 and 2.6 times the measured."}, "notes": ["BoltzTraP2 interpolated the bands from 1300 irreducible k-points. The sums over the Fermi surface are at 300 K, without spin–orbit coupling. The plasma frequency is Drude's, unscreened. All electrons are taken to have one mean free path λ, which isn't calculated. Correlations that make electrons heavier are left out.", "These are the figures of the magnetic order that is given, and can change much with that order.", "The remaining notes are on the crystal's structure and ground state.", "r²SCAN puts the magnetic metals Cr, Fe and Co too low in energy beside many of their compounds, so one that has been made can seem unstable, most of all where that element is among its competing phases.", "r²SCAN can give a metal moments that are too large, or that the real one lacks, and can choose the wrong order."], "structure": {"cell": {"a": 2.999, "c": 15.041}, "sites": [["Co", "1a", 0, 0, 0], ["Pd", "2g", 0, 0, 0.1942], ["Pd", "2g", 0, 0, 0.3982], ["Zn", "1d", 0.5, 0.5, 0.5], ["Zn", "2h", 0.5, 0.5, 0.0891], ["Zn", "2h", 0.5, 0.5, 0.2948]], "relaxed_in": "r²SCAN", "starting_structure": "a calculated one from the Alexandria database"}, "values": {"plasma_frequency_eV": 5.13, "rms_fermi_velocity_1e5_m_per_s": 6.59, "resistivity_times_mean_free_path_1e-16_ohm_m2": 13.6, "lowest_plasma_frequency_eV": 4.32, "highest_plasma_frequency_eV": 5.5, "resistivity_times_mean_free_path_along_best_axis_1e-16_ohm_m2": 11.5, "resistivity_times_mean_free_path_along_worst_axis_1e-16_ohm_m2": 21.4}, "ground_state": {"method": "r²SCAN", "program": "dft", "energy_above_hull_meV_per_atom": 34, "magnetic_order": "antiferromagnetic"}, "notes_on_the_results": {"notes": ["The plasma frequency is 5.50 eV in the ab plane and 4.32 along c, with a root mean square of 5.13. On their own k-mesh, these sums have 0.31 states per eV and atom at the Fermi level.", "The resistivity times λ is 11.5 × 10⁻¹⁶ Ω m² in the ab plane and 21.4 along c, with a harmonic mean of 13.6."]}, "run_times": {"this_property": ["r²SCAN single point with band energies, 13 runs (20 atoms, 324 k-points, spin-polarised): from 26 s (bands at 35 k-points) to 2.1 min (bands at 320 k-points) on 16 vCPUs (AMD EPYC), summing to 20 min.", "BoltzTraP2, band interpolation and Boltzmann transport, 5 runs (20 atoms): from 10 s (24 bands, 35 irreducible k-points) to 35 s (26 bands, 1,300 irreducible k-points) on 4 vCPUs (AMD EPYC), summing to 83 s.", "Together these used 5.3 vCPU-hours."]}}